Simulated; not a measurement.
{"material": "amorphous SiO₂/largely crystalline HfO₂ with an oxide layer of 50% Ga and 50% Sn, at 3.6×10¹⁴ cations/cm²", "family": "thinner and thicker dipole layers between amorphous silica and largely crystalline hafnia", "design": {"dopant": "Sn", "codopant": "Ga", "share": 50, "cations": 4}, "added_cations_1e14_per_cm2": {"Ga": 1.81, "Sn": 1.81}, "method": "Learned potentials made this structure. NEP89 quenched the two films, and PET-MAD relaxed them, and then, with every mass set to 25 u, melted the middle of the stack at 5000 K, held it at 3200 K for 4.5 ps, cooled it to 1400 K in 9 ps and then to 100 K, and relaxed it. r²SCAN at 500 eV (PAW, Γ point, dipole correction) then relaxed it for up to 12 steps, towards 0.12 eV/Å. Atoms tagged 0 stayed where the potentials put them, and those tagged 2 moved as one body. The undoped stacks' and crystalline oxides' values were calculated beforehand in the DFT code, with the same PAW files. A threshold shift is the vacuum step of a blank, which is the same stack with a layer of HfO₂, less this stack's. The blank's layer has as many cations as this one. What HSE06 adds to the blank is taken from a blank with eight. No cell was tested for whether bonds still join the silica to the hafnia.", "check_against_measurements": "At this dose the method failed its check. With La, Al and Y, mean shifts from the blank were 0.165 V off, where predicting no shift gives 0.166, though the three came out in the measured order. From the stack with no layer, which wasn't the check's zero, they were 0.05 V off. The measured values were interpolated or scaled from other doses, and the other elements and quantities are unchecked at this one. No measured shift was compared for Ga. No measured shift was compared for Sn.", "limits": "There is no silicon channel, gate metal or fixed charge, and the layer was put at the interface by hand. The potentials have no explicit long-range electrostatics. PET-MAD's energies favour large dipoles more than r²SCAN's do, so it probably exaggerates differences between layers. The slab's free faces can set its gap. The melt's height is fixed by an assumed volume for each oxide, which the added thickness mostly repeats.", "note": "This is one small glass. Its step scatters from glass to glass by 0.6 to 1.2 V, depending on the layer, so only the mean of many is a prediction. A state's shares are as the DFT code divides it among the atoms, and another division would give other shares.", "zero_of_the_shifts": "The blank only adds HfO₂ to HfO₂, which should shift nothing, yet its vacuum step lies 0.21 ± 0.05 V from that of the stack with no layer, for an unknown cause. So the zero of these shifts is unsure by about that much, and those from the blank were mostly more negative than the measured ones.", "threshold_shift_of_all_cells_V": {"mean": 0.028, "standard_error": 0.079, "cells": 119, "mean_from_the_stack_with_no_layer": 0.277}, "r2SCAN": {"vacuum_step_hafnia_less_silica_eV": -3.094, "slab_gap_eV": 3.512, "highest_filled_state_shares": {"O": 0.96, "Si": 0.02, "Hf": 0.01, "Sn": 0.0, "Ga": 0.0}, "lowest_empty_state_shares": {"O": 0.47, "Si": 0.01, "Hf": 0.39, "Sn": 0.09, "Ga": 0.04}, "threshold_shift_V": 1.823, "largest_force_left_eV_per_angstrom": 0.584, "dopants": {"Ga": {"effective_coordination_number": 3.72, "oxygen_bond_angstrom": 1.845, "share_of_its_oxygens_on_Si": 0.57, "share_of_its_oxygens_on_Hf": 0.71}, "Sn": {"effective_coordination_number": 5.29, "oxygen_bond_angstrom": 2.035, "share_of_its_oxygens_on_Si": 0.45, "share_of_its_oxygens_on_Hf": 0.64}}, "Si_O_Si_bridges": 40, "oxygens_on_one_Si": 16, "O_O_bonds": 0}, "structure_from_the_learned_potentials": {"cell_angstrom": [10.5, 10.5, 28.0], "elements": "O Si O O O Si Si Si Si O O Si O O O O Si O O O O O O Si O Si O O O O O Si O O O O Si O O Si O O Si O Si Si O O O Si Si Si Si O Si Si O Si O O O Si Si O O O O O O O O O O Hf O O O Hf Hf Hf O O O Hf O O O O Hf Hf Hf Hf O Hf Hf O O O O O Hf Hf O O O Hf Hf Hf O O O O O O O Hf O O O O O O O Hf O O Hf Hf Hf O O Hf O O O O Hf O O O O O O Hf O O O O Sn O O O Ga Sn Ga", "tags": "10011101111111000001100011010111011110101011100001010001110100000111000122221112212121111111212211222121222122221112111221121212211122112211221211111111111", "positions_angstrom": [[1.339, 0.711, 11.28], [4.524, 10.298, 5.952], [1.972, 4.996, 6.498], [3.361, 10.495, 9.954], [2.646, 6.018, 10.779], [1.833, 2.13, 11.962], [3.104, 3.962, 7.068], [9.445, 7.83, 12.374], [6.128, 7.708, 10.198], [10.121, 7.293, 10.951], [7.611, 1.541, 17.667], [8.795, 8.028, 17.028], [5.383, 2.738, 12.445], [7.153, 4.348, 11.016], [4.598, 0.019, 7.59], [3.506, 0.895, 5.289], [0.924, 6.164, 6.963], [7.426, 4.479, 6.345], [9.435, 8.549, 8.662], [0.04, 7.745, 13.612], [7.451, 8.393, 10.764], [1.912, 10.171, 6.893], [0.801, 6.593, 8.532], [9.848, 1.529, 6.296], [5.87, 6.731, 15.199], [5.743, 4.167, 11.858], [3.828, 8.836, 5.728], [4.811, 0.071, 14.348], [4.62, 3.964, 6.401], [1.076, 9.094, 9.7], [4.653, 4.496, 10.739], [0.124, 7.794, 9.476], [3.237, 8.404, 8.246], [2.381, 3.23, 10.825], [7.229, 4.149, 17.176], [3.593, 6.48, 16.429], [2.045, 9.882, 10.705], [7.57, 10.186, 7.545], [5.504, 5.263, 13.092], [2.565, 8.672, 6.772], [9.111, 9.437, 12.238], [9.697, 3.078, 6.703], [7.693, 2.903, 14.628], [2.628, 8.677, 11.634], [3.354, 7.215, 11.676], [2.15, 1.126, 6.172], [9.974, 0.565, 7.609], [9.91, 5.659, 6.579], [6.497, 2.114, 6.932], [3.16, 4.544, 10.19], [7.138, 0.727, 6.362], [7.947, 9.874, 11.175], [8.919, 4.444, 7.051], [8.658, 4.427, 8.669], [4.135, 9.626, 8.875], [7.245, 4.876, 9.464], [5.482, 8.88, 9.309], [10.258, 6.812, 14.906], [6.092, 4.233, 8.547], [10.425, 1.647, 17.872], [2.488, 2.455, 7.068], [8.942, 10.105, 8.427], [6.124, 3.7, 7.004], [1.508, 7.546, 6.289], [8.492, 1.073, 5.517], [6.792, 6.438, 9.441], [8.619, 0.166, 9.918], [8.175, 6.955, 12.836], [3.309, 4.565, 8.533], [6.03, 0.002, 5.416], [0.724, 1.404, 5.439], [2.816, 1.591, 13.148], [3.695, 2.752, 20.893], [5.445, 3.869, 21.175], [0.198, 5.279, 20.693], [5.439, 5.24, 22.644], [2.044, 6.611, 18.481], [2.993, 0.646, 14.931], [3.982, 5.679, 14.518], [7.198, 1.286, 22.284], [7.196, 0.029, 20.702], [2.529, 4.395, 14.509], [1.944, 10.49, 22.656], [0.693, 3.605, 14.506], [7.193, 8.003, 20.885], [5.436, 9.288, 19.151], [1.978, 9.193, 18.722], [5.406, 1.243, 18.698], [3.808, 10.487, 18.475], [2.008, 2.63, 17.478], [0.351, 5.511, 18.466], [9.018, 2.95, 17.384], [3.684, 5.28, 20.693], [5.593, 2.71, 17.32], [8.949, 3.868, 21.178], [8.942, 5.242, 22.645], [0.372, 4.123, 17.043], [5.499, 4.129, 19.054], [8.951, 10.49, 22.654], [5.446, 10.49, 22.658], [5.443, 9.12, 21.185], [3.757, 5.415, 18.428], [3.692, 0.028, 20.701], [3.251, 6.9, 13.263], [0.198, 2.753, 20.895], [3.689, 6.531, 22.278], [1.946, 3.87, 21.181], [0.26, 10.343, 18.551], [0.197, 0.03, 20.697], [0.192, 8.004, 20.888], [5.449, 2.433, 22.704], [1.938, 7.683, 22.708], [9.041, 4.247, 19.044], [3.789, 3.84, 17.187], [4.16, 8.971, 17.028], [3.697, 1.283, 22.284], [1.529, 2.047, 15.619], [7.674, 4.379, 14.081], [7.816, 1.667, 13.608], [1.948, 2.432, 22.711], [5.443, 7.68, 22.706], [7.266, 8.7, 17.189], [2.136, 1.166, 18.791], [7.19, 6.533, 22.274], [6.264, 2.534, 15.429], [7.188, 5.279, 20.689], [7.068, 10.356, 18.627], [8.944, 9.121, 21.181], [0.198, 1.281, 22.285], [3.769, 1.343, 16.776], [8.798, 7.267, 15.58], [7.206, 5.45, 18.631], [7.2, 2.754, 20.89], [8.939, 7.682, 22.705], [4.93, 7.323, 11.24], [1.945, 4.134, 19.036], [1.941, 9.121, 21.181], [3.691, 8.003, 20.894], [9.159, 2.822, 15.419], [10.225, 5.298, 14.44], [1.942, 5.241, 22.655], [8.947, 2.433, 22.711], [8.913, 6.741, 18.135], [0.192, 6.534, 22.278], [5.564, 6.551, 18.192], [0.756, 6.863, 16.223], [10.027, 9.077, 17.111], [6.608, 0.1, 11.65], [5.999, 1.068, 13.203], [0.599, 2.869, 12.714], [8.903, 9.674, 19.178], [1.993, 9.598, 15.622], [7.104, 6.071, 13.946], [2.27, 8.044, 16.847], [5.527, 7.746, 16.72]]}, "structure_after_r2SCAN": {"cell_angstrom": [10.5, 10.5, 28.0], "elements": "O Si O O O Si Si Si Si O O Si O O O O Si O O O O O O Si O Si O O O O O Si O O O O Si O O Si O O Si O Si Si O O O Si Si Si Si O Si Si O Si O O O Si Si O O O O O O O O O O Hf O O O Hf Hf Hf O O O Hf O O O O Hf Hf Hf Hf O Hf Hf O O O O O Hf Hf O O O Hf Hf Hf O O O O O O O Hf O O O O O O O Hf O O Hf Hf Hf O O Hf O O O O Hf O O O O O O Hf O O O O Sn O O O Ga Sn Ga", "tags": "10011101111111000001100011010111011110101011100001010001110100000111000122221112212121111111212211222121222122221112111221121212211122112211221211111111111", "positions_angstrom": [[1.482, 0.611, 11.448], [4.524, 10.298, 5.952], [1.972, 4.996, 6.498], [3.367, 10.517, 9.932], [2.75, 5.888, 10.814], [2.214, 1.969, 12.009], [3.104, 3.962, 7.068], [9.81, 7.891, 12.313], [6.226, 7.73, 10.12], [10.255, 7.236, 10.887], [8.618, 1.352, 17.594], [9.884, 7.8, 17.139], [5.787, 2.806, 12.608], [7.29, 4.46, 10.975], [4.598, 0.019, 7.59], [3.506, 0.895, 5.289], [0.924, 6.164, 6.963], [7.426, 4.479, 6.345], [9.435, 8.549, 8.662], [0.586, 7.902, 13.351], [7.51, 8.378, 10.813], [1.912, 10.171, 6.893], [0.801, 6.593, 8.532], [9.848, 1.529, 6.296], [6.521, 6.821, 15.21], [5.963, 4.208, 11.894], [3.828, 8.836, 5.728], [5.531, 0.218, 14.474], [4.62, 3.964, 6.401], [1.076, 9.136, 9.7], [4.772, 4.431, 10.859], [0.162, 7.815, 9.431], [3.237, 8.404, 8.246], [2.646, 3.044, 10.804], [8.188, 3.963, 17.185], [4.425, 6.41, 16.636], [2.113, 9.824, 10.709], [7.57, 10.186, 7.545], [5.954, 5.314, 13.155], [2.565, 8.672, 6.772], [9.388, 9.456, 12.113], [9.697, 3.078, 6.703], [8.566, 2.992, 14.553], [2.777, 8.564, 11.498], [3.517, 7.122, 11.596], [2.15, 1.126, 6.172], [9.974, 0.565, 7.609], [9.91, 5.659, 6.579], [6.497, 2.114, 6.932], [3.3, 4.44, 10.2], [7.138, 0.727, 6.362], [8.099, 9.834, 11.192], [8.919, 4.444, 7.051], [8.658, 4.427, 8.669], [4.135, 9.626, 8.875], [7.272, 4.923, 9.405], [5.51, 8.93, 9.332], [11.255, 6.915, 14.625], [6.092, 4.233, 8.547], [11.426, 1.514, 17.823], [2.488, 2.455, 7.068], [8.942, 10.105, 8.427], [6.124, 3.7, 7.004], [1.508, 7.546, 6.289], [8.492, 1.073, 5.517], [6.892, 6.5, 9.299], [8.613, 0.173, 9.905], [8.602, 7.099, 12.967], [3.309, 4.565, 8.533], [6.03, 0.002, 5.416], [0.724, 1.404, 5.439], [3.279, 1.331, 13.094], [4.729, 2.619, 20.922], [6.479, 3.735, 21.203], [1.232, 5.146, 20.721], [6.472, 5.106, 22.672], [2.765, 6.515, 18.437], [3.694, 0.644, 14.942], [4.49, 5.901, 14.561], [8.232, 1.152, 22.313], [8.23, -0.104, 20.731], [3.394, 4.345, 14.532], [2.978, 10.356, 22.685], [1.506, 3.69, 14.587], [8.226, 7.87, 20.914], [6.466, 9.165, 19.155], [3.061, 9.076, 18.977], [6.429, 1.107, 18.676], [4.797, 10.383, 18.474], [3.0, 2.54, 17.515], [1.227, 5.281, 18.611], [9.975, 2.778, 17.329], [4.717, 5.146, 20.722], [6.514, 2.57, 17.299], [9.983, 3.734, 21.206], [9.976, 5.109, 22.673], [1.28, 4.076, 17.022], [6.485, 3.99, 19.084], [9.984, 10.357, 22.683], [6.48, 10.357, 22.686], [6.477, 8.987, 21.213], [4.674, 5.356, 18.414], [4.726, -0.105, 20.729], [3.604, 6.904, 13.196], [1.232, 2.619, 20.924], [4.723, 6.397, 22.307], [2.98, 3.737, 21.21], [1.367, 10.245, 18.585], [1.231, -0.103, 20.725], [1.225, 7.871, 20.917], [6.483, 2.299, 22.732], [2.972, 7.55, 22.736], [9.993, 4.003, 19.079], [4.759, 3.789, 17.224], [5.087, 8.87, 17.061], [4.731, 1.15, 22.313], [2.463, 2.113, 15.645], [8.408, 4.538, 14.347], [8.552, 1.972, 13.317], [2.982, 2.299, 22.74], [6.477, 7.547, 22.735], [8.377, 8.539, 17.265], [3.127, 1.069, 18.843], [8.224, 6.4, 22.302], [7.21, 2.387, 15.39], [8.222, 5.145, 20.717], [8.11, 10.224, 18.641], [9.977, 8.987, 21.209], [1.231, 1.148, 22.313], [4.706, 1.34, 16.84], [9.973, 7.21, 15.649], [8.129, 5.236, 18.646], [8.233, 2.62, 20.919], [9.973, 7.549, 22.734], [5.065, 7.19, 11.112], [2.919, 4.021, 19.068], [2.975, 8.987, 21.21], [4.725, 7.87, 20.923], [10.023, 2.812, 15.342], [11.146, 5.385, 14.202], [2.976, 5.107, 22.683], [9.981, 2.3, 22.74], [9.896, 6.487, 18.194], [1.225, 6.401, 22.306], [6.557, 6.418, 18.203], [2.189, 7.044, 15.433], [11.303, 8.586, 17.413], [6.871, 0.054, 11.893], [6.716, 1.284, 13.361], [1.183, 2.825, 12.914], [9.964, 9.631, 19.185], [2.784, 9.875, 16.26], [7.586, 6.046, 13.905], [3.069, 8.009, 16.984], [6.494, 7.695, 16.815]]}, "run_times": ["melt and quench of 2 cells with the learned potential PET-MAD, 64 runs (155 atoms): 1,915 to 4,981 s each on 4 vCPUs (AMD EPYC, Intel Xeon).", "r²SCAN relaxation, 128 runs (155 atoms): 108 to 999 s each on 16 vCPUs (AMD EPYC, Intel Xeon).", "HSE06 single point, 4 runs (155 atoms): 549 to 798 s each on 16 vCPUs (AMD EPYC, Intel Xeon)."]}